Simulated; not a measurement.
{"subject": "A step of wet etching: the Ge–H bond of Ge(GeH₃)₂(SiH₃)–H, attacked in water by OH⁻, with 3 further water molecules", "context": "The cluster is a free molecule that stands for one site of SiGe, with no lattice to hold it. The etchant is met in TMAH, KOH and ammonia baths. Clusters and etchants are crossed systematically, so this needn't be a workable etch, and one step's rate isn't a film's etch rate.", "cluster_smiles": "[SiH3][Ge:1]([GeH3])([GeH3])[H:2]", "etchant_smiles": "[OH-:3]", "numbered_atoms": "1 is the centre, 2 leaves it, and 3 or an atom like it attacks. Protons on N, O, S and halogens are free to move, so the names are of the starting forms.", "total_charge": -1, "method": {"search": "A learned potential (OrbMol-v2), with a correction for the solvent that we fitted to DFT, searched at random for the complexes, intermediates and saddles, with protons passing directly or by way of the other molecules. It kept only paths on which the named etchant breaks the named bond, though a water may bind the centre too, and which leave the cluster's other bonds whole. So an attack by another of the molecules, on another bond or on a capping group may be faster. Most of that search ran on a quicker network that we taught to copy the potential, which then refined the lowest. All structures are closed shells, so no path by way of radicals, or of the solid's own electrons and holes, was searched.", "structures_and_vibrations": "B3LYP-D4 in PySCF, in a C-PCM continuum of water with SMD's radii (but at least 2 Å for metals), then converged the lowest candidates, followed each saddle downhill to both its ends by relaxations in short steps, and gave the vibrations, by differences of its forces. Its basis is def2-SVP on H to F, and def2-TZVP on heavier atoms without the main groups' f functions, with diffuse functions on N, chalcogens and halogens. Every structure, vibration and energy here is from DFT or beyond. ", "energies": "Final energies are single points by PySCF, in the def2-TZVPD basis with density fitting, in SMD's continuum of water at 25 °C, with SMD18's radii for Br and I and at least 2 Å for each metal. Elements past Kr have def2's scalar-relativistic core potentials, and there is no other relativity, no spin–orbit coupling and no counterpoise correction. The second continuum is C-PCM, with 1.2 times the van der Waals radii (1.32 Å for H, and at least 2.4 Å for metals) and no surface tensions. The values in a vacuum are on the same structures. There most ions with two or more negative charges don't bind their last electrons, which only the basis holds in. CCSD(T) is a composite estimate of its basis limit in a vacuum, with ωB97M-V's solvation energy added: Hartree–Fock in quadruple zeta, MP2's correlation extrapolated from triple and quadruple zeta (both by PySCF), and Psi4's DLPNO-CCSD(T) less its local MP2 in triple zeta, with its normal cut-offs, but for a tight one on pairs and looser ones on triples. The bases are jun-cc-pV(n+d)Z for H, B to F and Al to Cl, cc-pwCVnZ for the d block, and aug-cc-pwCVnZ less its highest diffuse shell for the heavier p block, with core potentials from Cu on. The d block's outer cores and the heavier p block's d shells are correlated, and other cores are frozen. On 14 small reactions of ours, the local approximation was 0.014 eV (0.6% of their mean size) from canonical CCSD(T) on average, and at most 0.04 eV (3%), and bound every complex a little too weakly.", "charges_and_bond_orders": "Charges, Wiberg's bond orders (both in intrinsic atomic orbitals) and frontier levels are ωB97M-V's in SMD. Atoms are numbered by their lines in that point's own structure, and angles are in degrees.", "free_energies": "A free energy adds to each method's energy the zero-point and thermal terms of a rigid rotor and harmonic oscillator, with Grimme's free-rotor entropy for soft modes, at 1 mol/L. Each state is the lowest arrangement that was found for it, with no symmetry number or entropy of conformers, so values are for one bond. Changes of conformer and of hydrogen bonds, the moves of protons away from an intermediate's centre or within the reactants' and products' complexes, and a metal's uptake of water are all taken to be fast.", "barriers_and_rates": "The barrier is the largest rise in free energy along the path, from the separate reactants, their complex, or any intermediate that is reached before that rise's top. B3LYP-D4, with estimated thermal terms, judges which minima off the path are so reached. But where such a minimum seemed deep enough to raise the barrier, and its way in lay within about 30 kJ/mol of that top, ωB97M-V at 25 °C settles it for all methods. Every method's barrier is along the path that is lowest by ωB97M-V, which needn't be its own lowest. Rates are Eyring's, with no tunnelling or recrossing. The continuum is that of pure water at 25 °C at every temperature, which is a rough stand-in for a hot or concentrated bath, and its own entropy is counted in the energy. Bringing molecules together costs a gas's entropy here, so a barrier from the separate reactants probably grows too fast with temperature, by roughly 15 kJ/mol in 100 K, and these rates give no reliable activation energy."}, "known_errors": "These calculations missed their check against measurements, in every method. On 31 measured rates of molecules in water, ωB97M-V's barriers are 13 kJ/mol (17%) off on average, which is over a hundredfold in rate. It orders 49 of 53 clearly different pairs of molecules' rates rightly, but its differences are about as far off as the measured ones are large. Against 19 etch rates of Si, Ge and their compounds, each taken as one site's barrier, it's 27 kJ/mol (30%) off, and orders only 16 of 21 clear pairs rightly, so it doesn't predict selectivities. Its 22 activation energies are 30 kJ/mol (51%) too low on average. No molecule tested an oxidation, fluoride's attack on Si, or any bond of Si or Ge but Si–O, and nothing tested HfO₂, ZrO₂, a low-k film or any III–V compound but AlN. For bonds of Ge, ωB97M-V rightly makes SiGe slower than Si in TMAH, but with a barrier 40 kJ/mol (46%) too high. That of Ge in H₂O₂ is 57 (83%) too high, which wrongly makes it slower than Si there, though it really etches far faster. Water's own path also runs in such a bath, so a barrier above water's doesn't mean that this etchant slows the step. In our own tests, three new searches in place of the one, with an earlier and less thorough way of following them up, moved 102 barriers by 4 kJ/mol (6%) on average, 13 of them by over 10, and by at most 26. Converging and vibrating the structures again in a triple-zeta basis on every atom moved 21 smaller cases' barriers by 1.2 kJ/mol (1.4%) on average, and by at most 4. The forces leave out the grid's response. Adding it, on a finer grid, moved 34 structures' free energies by 0.3 kJ/mol on average (0.4% of a typical barrier), and by at most 3.", "separate_reactants": {"about": "The zero of every level is the cluster alone at 1 mol/L, and the etchant together with its waters at 1 mol/L, each in the continuum.", "cluster": {"centre": "Ge2", "centre's_charge": -0.03, "centre's_neighbours": [{"atoms": "Ge2–H8", "group": "H, which leaves", "length_ang": 1.548, "bond_order": 0.96, "charge": -0.06}, {"atoms": "Ge2–Si1", "group": "SiH₃", "length_ang": 2.389, "bond_order": 1.0, "charge": 0.44, "angle_from_the_leaving_atom": 109}, {"atoms": "Ge2–Ge3", "group": "GeH₃", "length_ang": 2.439, "bond_order": 0.99, "charge": 0.28, "angle_from_the_leaving_atom": 109}, {"atoms": "Ge2–Ge4", "group": "GeH₃", "length_ang": 2.439, "bond_order": 0.99, "charge": 0.28, "angle_from_the_leaving_atom": 109}], "highest_filled_eV": -9.323, "lowest_empty_eV": 1.135}, "etchant_with_its_waters": {"molecules": "OH⁻ + 3 H₂O", "highest_filled_eV": -9.85}}, "mechanism": "direct: no adduct of the new group was found to lie on the path", "lowest_path_found": [{"point": "the reactants' complex", "molecules": "Ge₃SiH₁₀ + OH⁻ + 3 H₂O", "free_energy_at_25_C_kJ_per_mol": {"ωB97M-V": 32.0, "PBE0-D3(BJ)": 31.4, "r²SCAN-D4": 31.9, "LC-ωPBE-D3(BJ)": 32.5, "ωB97M-V in C-PCM": 43.9}, "energy_without_thermal_terms_by_ωB97M-V_kJ_per_mol": -24.1, "centre": "Ge2", "centre's_charge": -0.03, "centre's_neighbours": [{"atoms": "Ge2–H5", "group": "H, which leaves", "length_ang": 1.548, "bond_order": 0.96, "charge": -0.07}, {"atoms": "Ge2–Si1", "group": "SiH₃", "length_ang": 2.391, "bond_order": 0.99, "charge": 0.45, "angle_from_the_leaving_atom": 108}, {"atoms": "Ge2–Ge3", "group": "GeH₃", "length_ang": 2.439, "bond_order": 0.99, "charge": 0.28, "angle_from_the_leaving_atom": 109}, {"atoms": "Ge2–Ge4", "group": "GeH₃", "length_ang": 2.438, "bond_order": 0.99, "charge": 0.28, "angle_from_the_leaving_atom": 109}], "imaginary_modes_counted_as_real_per_cm": ["18i"]}, {"point": "held point 1", "what": "No lower saddle was found for this part, in which Ge2–O8 forms and Ge2–H5 breaks. In its place this is the structure relaxed with Ge2–H5 held apart, from which DFT falls to the bonded side when it's let go.", "force_left_on_that_bond_eV_per_ang": 0.12, "free_energy_at_25_C_kJ_per_mol": {"ωB97M-V": 122.6, "PBE0-D3(BJ)": 126.5, "r²SCAN-D4": 123.1, "LC-ωPBE-D3(BJ)": 132.0, "ωB97M-V in C-PCM": 125.6}, "energy_without_thermal_terms_by_ωB97M-V_kJ_per_mol": 71.0, "centre": "Ge2", "centre's_charge": 0.39, "centre's_neighbours": [{"atoms": "Ge2–H5", "group": "H, which leaves", "length_ang": 3.106, "bond_order": 0.06, "charge": -0.58}, {"atoms": "Ge2–Si1", "group": "SiH₃", "length_ang": 2.407, "bond_order": 0.96, "charge": 0.41, "angle_from_the_leaving_atom": 78}, {"atoms": "Ge2–Ge3", "group": "GeH₃", "length_ang": 2.448, "bond_order": 0.96, "charge": 0.25, "angle_from_the_leaving_atom": 72}, {"atoms": "Ge2–Ge4", "group": "GeH₃", "length_ang": 2.443, "bond_order": 0.97, "charge": 0.28, "angle_from_the_leaving_atom": 77}, {"atoms": "Ge2–O8", "group": "OH", "length_ang": 1.866, "bond_order": 0.69, "charge": -0.9, "hydrogen_bonds_accepted": 0, "angle_from_the_leaving_atom": 176}], "other_imaginary_modes_counted_as_real_per_cm": ["7i"]}, {"point": "intermediate 1", "what": "an intermediate with the bond broken and a new group on the centre", "molecules": "Ge₃SiH₁₀O + H⁻ + 3 H₂O", "free_energy_at_25_C_kJ_per_mol": {"ωB97M-V": 120.1, "PBE0-D3(BJ)": 117.2, "r²SCAN-D4": 112.1, "LC-ωPBE-D3(BJ)": 127.1, "ωB97M-V in C-PCM": 121.4}, "energy_without_thermal_terms_by_ωB97M-V_kJ_per_mol": 59.4, "centre": "Ge2", "centre's_charge": 0.4, "centre's_neighbours": [{"atoms": "Ge2–H5", "group": "H, which leaves", "length_ang": 3.449, "bond_order": 0, "charge": -0.6}, {"atoms": "Ge2–Si1", "group": "SiH₃", "length_ang": 2.402, "bond_order": 0.97, "charge": 0.41, "angle_from_the_leaving_atom": 71}, {"atoms": "Ge2–Ge3", "group": "GeH₃", "length_ang": 2.443, "bond_order": 0.96, "charge": 0.27, "angle_from_the_leaving_atom": 135}, {"atoms": "Ge2–Ge4", "group": "GeH₃", "length_ang": 2.45, "bond_order": 0.95, "charge": 0.25, "angle_from_the_leaving_atom": 108}, {"atoms": "Ge2–O6", "group": "OH", "length_ang": 1.838, "bond_order": 0.75, "charge": -0.87, "hydrogen_bonds_accepted": 1, "angle_from_the_leaving_atom": 41}]}, {"point": "saddle 1", "what": "Between the two ends of its descents, H20 moves from O6 to H5.", "unstable_mode_per_cm": "1277i", "that_mode_mostly_changes": ["H5–H20", "O6–H20"], "free_energy_at_25_C_kJ_per_mol": {"ωB97M-V": 124.3, "PBE0-D3(BJ)": 118.1, "r²SCAN-D4": 107.6, "LC-ωPBE-D3(BJ)": 130.6, "ωB97M-V in C-PCM": 122.4}, "energy_without_thermal_terms_by_ωB97M-V_kJ_per_mol": 70.9, "centre": "Ge2", "centre's_charge": 0.41, "centre's_neighbours": [{"atoms": "Ge2–H5", "group": "H, which leaves", "length_ang": 3.352, "bond_order": 0, "charge": -0.46}, {"atoms": "Ge2–Si1", "group": "SiH₃", "length_ang": 2.404, "bond_order": 0.96, "charge": 0.4, "angle_from_the_leaving_atom": 73}, {"atoms": "Ge2–Ge3", "group": "GeH₃", "length_ang": 2.447, "bond_order": 0.96, "charge": 0.25, "angle_from_the_leaving_atom": 136}, {"atoms": "Ge2–Ge4", "group": "GeH₃", "length_ang": 2.454, "bond_order": 0.94, "charge": 0.23, "angle_from_the_leaving_atom": 109}, {"atoms": "Ge2–O6", "group": "OH", "length_ang": 1.813, "bond_order": 0.8, "charge": -0.92, "hydrogen_bonds_accepted": 1, "angle_from_the_leaving_atom": 39}], "other_changing_bonds": [{"atoms": "H5–H20", "length_ang": 1.071, "bond_order": 0.45}, {"atoms": "O6–H20", "length_ang": 1.182, "bond_order": 0.45}]}, {"point": "the products' complex", "molecules": "Ge₃SiH₉O⁻ + H₂ + 3 H₂O", "free_energy_at_25_C_kJ_per_mol": {"ωB97M-V": 26.4, "PBE0-D3(BJ)": 29.5, "r²SCAN-D4": 17.3, "LC-ωPBE-D3(BJ)": 30.2, "ωB97M-V in C-PCM": 27.6}, "energy_without_thermal_terms_by_ωB97M-V_kJ_per_mol": -8.3, "centre": "Ge2", "centre's_charge": 0.44, "centre's_neighbours": [{"atoms": "Ge2–H5", "group": "H₂, which leaves", "length_ang": 3.909, "bond_order": 0, "charge": -0.0}, {"atoms": "Ge2–Si1", "group": "SiH₃", "length_ang": 2.407, "bond_order": 0.95, "charge": 0.38}, {"atoms": "Ge2–Ge3", "group": "GeH₃", "length_ang": 2.456, "bond_order": 0.94, "charge": 0.21}, {"atoms": "Ge2–Ge4", "group": "GeH₃", "length_ang": 2.456, "bond_order": 0.94, "charge": 0.22}, {"atoms": "Ge2–O6", "group": "O", "length_ang": 1.786, "bond_order": 0.88, "charge": -0.95, "hydrogen_bonds_accepted": 3}]}], "barrier": {"at_25_C_kJ_per_mol": {"ωB97M-V": 124.3, "PBE0-D3(BJ)": 126.5, "r²SCAN-D4": 123.1, "LC-ωPBE-D3(BJ)": 132.0, "ωB97M-V in C-PCM": 125.6}, "range_over_the_methods_kJ_per_mol": 8.9, "that_range_as_percent_of_ωB97M-V's_barrier": 7, "by_ωB97M-V_it_runs": "from the separate reactants to saddle 1", "its_parts_by_ωB97M-V_kJ_per_mol": {"energy_in_a_vacuum": 26.0, "the_continuum": 44.9, "zero_point_energy": -3.6, "thermal_enthalpy": -1.1, "minus_T_times_entropy": 58.0}, "the_same_rise_by_the_structures'_B3LYP-D4_kJ_per_mol": 126.3}, "rates": [{"celsius": 25, "barrier_by_ωB97M-V_kJ_per_mol": 124.3, "log10_of_the_rate_per_second_with_1_mol_per_L_of_etchant": {"ωB97M-V": -9.0, "PBE0-D3(BJ)": -9.4, "r²SCAN-D4": -8.8, "LC-ωPBE-D3(BJ)": -10.3, "ωB97M-V in C-PCM": -9.2}, "log10_of_the_dilute_rate_constant_from_the_separate_reactants_by_ωB97M-V_L_per_mol_s": -9.0}, {"celsius": 80, "barrier_by_ωB97M-V_kJ_per_mol": 134.8, "log10_of_the_rate_per_second_with_1_mol_per_L_of_etchant": {"ωB97M-V": -7.1, "PBE0-D3(BJ)": -7.2, "r²SCAN-D4": -6.7, "LC-ωPBE-D3(BJ)": -8.0, "ωB97M-V in C-PCM": -7.1}}], "another_path": {"mechanism": "direct: no adduct of the new group was found to lie on the path", "points": ["the reactants' complex", {"point": "saddle 2", "what": "Between the two ends of its descents, Ge2–O6 forms, Ge2–H5 breaks and H21 moves from O7 to H5.", "unstable_mode_per_cm": "722i", "that_mode_mostly_changes": ["O7–H21", "H5–H21"], "free_energy_at_25_C_kJ_per_mol": {"ωB97M-V": 135.5, "PBE0-D3(BJ)": 129.9, "r²SCAN-D4": 121.5, "LC-ωPBE-D3(BJ)": 139.1, "ωB97M-V in C-PCM": 141.0}, "energy_without_thermal_terms_by_ωB97M-V_kJ_per_mol": 87.7, "centre": "Ge2", "centre's_charge": 0.34, "centre's_neighbours": [{"atoms": "Ge2–H5", "group": "H₂, which leaves", "length_ang": 2.238, "bond_order": 0.15, "charge": -0.3}, {"atoms": "Ge2–Si1", "group": "SiH₃", "length_ang": 2.383, "bond_order": 0.98, "charge": 0.45, "angle_from_the_leaving_atom": 75}, {"atoms": "Ge2–Ge3", "group": "GeH₃", "length_ang": 2.441, "bond_order": 0.96, "charge": 0.28, "angle_from_the_leaving_atom": 84}, {"atoms": "Ge2–Ge4", "group": "GeH₃", "length_ang": 2.441, "bond_order": 0.96, "charge": 0.26, "angle_from_the_leaving_atom": 77}, {"atoms": "Ge2–O6", "group": "OH", "length_ang": 1.924, "bond_order": 0.58, "charge": -0.88, "hydrogen_bonds_accepted": 1, "angle_from_the_leaving_atom": 173}], "other_changing_bonds": [{"atoms": "H5–H21", "length_ang": 0.971, "bond_order": 0.54}, {"atoms": "O7–H21", "length_ang": 1.304, "bond_order": 0.35}]}, "the products' complex"], "barrier_at_25_C_kJ_per_mol": {"ωB97M-V": 135.5, "PBE0-D3(BJ)": 129.9, "r²SCAN-D4": 121.5, "LC-ωPBE-D3(BJ)": 139.1, "ωB97M-V in C-PCM": 141.0}}, "net_reaction": {"about": "That bond's reaction with the neutral reagent, between separate molecules in the continuum with no explicit water, each at 1 mol/L but for water, which is pure. Against eight measured equilibria, ωB97M-V's net reactions are 28 kJ/mol (109%) too favourable for the four in which HF replaces a borate's OH, and 6 (47%) off on average for the rest.", "smiles": "O + [SiH3][GeH]([GeH3])[GeH3] >> [H][H] + [OH][Ge]([SiH3])([GeH3])[GeH3]", "free_energy_at_25_C_kJ_per_mol": {"ωB97M-V": 11.6, "PBE0-D3(BJ)": 17.0, "r²SCAN-D4": 6.2, "LC-ωPBE-D3(BJ)": 16.3, "CCSD(T)": 15.3, "ωB97M-V in C-PCM": 9.4}, "energy_without_thermal_terms_by_ωB97M-V_kJ_per_mol": 25.7}, "other_saddles_or_held_points": {"about": "These are the structures' own B3LYP-D4 energies, with no thermal terms, above the reactants' complex. None is on the paths above.", "list": [{"between": ["the reactants' complex", "a side reaction's product"], "is_a_saddle": true, "energy_kJ_per_mol": 62.2, "changing_bonds_ang": ["Ge–Ge 2.72", "Ge–O 2.11", "O–H 1.55", "O–H 1.03"]}, {"between": ["the reactants' complex", "an adduct"], "is_a_saddle": true, "energy_kJ_per_mol": 64.2, "changing_bonds_ang": ["Ge–Ge 2.83", "Ge–O 2.05"]}, {"between": ["the products' complex", "an adduct"], "is_a_saddle": true, "energy_kJ_per_mol": 111.1, "changing_bonds_ang": ["Ge–H 2.50", "H–H 0.97", "O–H 1.31"]}]}, "starts_in_the_search": 8442, "series": ["Ge–H, with SiH₃ or GeH₃ on the centre, in which what changes is the number of GeH₃ groups on the centre", "Ge(GeH₃)₂(SiH₃)–H with each etchant"], "structures_ang": {"the separate cluster": ["Si -0.802 1.005 1.896", "Ge -0.627 -0.116 -0.207", "Ge 0.534 1.290 -1.828", "Ge 0.560 -2.231 0.048", "H -1.515 0.162 2.893", "H -1.540 2.289 1.757", "H 0.556 1.301 2.423", "H -2.052 -0.408 -0.736", "H 0.637 0.581 -3.195", "H 1.963 1.597 -1.334", "H -0.204 2.631 -2.033", "H -0.168 -3.163 1.040", "H 0.675 -2.961 -1.307", "H 1.985 -1.978 0.582"], "the reactants' complex": ["Si 2.688 0.222 -2.631", "Ge 1.038 0.155 -0.902", "Ge 2.137 0.095 1.274", "Ge -0.427 2.097 -1.075", "H 0.204 -1.136 -1.083", "O -2.545 -1.044 1.333", "O -2.872 -0.739 -1.239", "O -0.491 -2.657 1.502", "O -1.738 0.920 2.850", "H 3.509 1.454 -2.499", "H 2.052 0.227 -3.976", "H 3.596 -0.953 -2.550", "H 2.890 -1.237 1.478", "H 1.131 0.257 2.432", "H 3.160 1.247 1.369", "H -1.482 2.113 0.046", "H 0.420 3.383 -0.964", "H -1.152 2.118 -2.437", "H -3.317 -1.484 1.718", "H -2.752 -0.859 -0.236", "H -1.974 -0.788 -1.597", "H -1.296 -2.038 1.434", "H 0.059 -2.421 0.741", "H -0.775 0.911 2.746", "H -2.063 0.154 2.264"], "held point 1": ["Si 1.667 1.235 -0.354", "Ge 1.103 -0.889 -1.335", "Ge 1.399 -2.792 0.176", "Ge -1.027 -0.902 -2.531", "H -1.001 -0.639 0.936", "O -1.330 2.960 2.283", "O -2.443 1.275 0.446", "O 2.304 -1.144 -2.740", "O -0.240 0.430 3.119", "H 2.757 1.855 -1.160", "H 0.505 2.158 -0.355", "H 2.153 1.077 1.040", "H 1.735 -2.330 1.609", "H 0.136 -3.675 0.227", "H 2.572 -3.666 -0.332", "H -1.719 0.474 -2.456", "H -1.984 -1.966 -1.960", "H -0.768 -1.228 -4.020", "H -2.044 3.286 2.851", "H -2.282 1.490 -0.486", "H -1.785 2.428 1.580", "H -1.847 0.462 0.620", "H 3.212 -1.211 -2.407", "H -0.560 1.345 2.975", "H -0.513 -0.033 2.274"], "intermediate 1": ["Si -2.810 0.761 0.208", "Ge -0.874 -0.281 -0.758", "Ge -1.294 -1.132 -3.009", "Ge 0.025 -2.059 0.668", "H 0.034 2.762 0.587", "O 0.427 0.997 -0.990", "O 3.233 0.718 2.003", "O 0.603 1.469 2.602", "O 2.904 -0.007 -0.695", "H -2.621 1.061 1.650", "H -3.154 2.014 -0.512", "H -3.952 -0.185 0.077", "H 0.014 -1.672 -3.624", "H -1.840 -0.017 -3.927", "H -2.324 -2.280 -2.966", "H 0.307 -1.561 2.101", "H -0.993 -3.218 0.753", "H 1.340 -2.616 0.081", "H 3.164 0.449 1.060", "H 0.281 1.766 -0.316", "H 2.315 0.988 2.239", "H 0.346 2.004 1.775", "H 0.105 0.641 2.515", "H 2.773 -0.968 -0.695", "H 1.989 0.367 -0.826"], "saddle 1": ["Si -2.824 0.621 0.224", "Ge -0.829 -0.317 -0.736", "Ge -1.272 -1.230 -2.962", "Ge 0.075 -2.079 0.714", "H 0.018 2.677 0.514", "O 0.393 1.006 -0.950", "O 3.055 0.286 2.001", "O 0.529 1.369 2.616", "O 2.906 0.232 -0.788", "H -2.635 0.996 1.650", "H -3.266 1.826 -0.528", "H -3.912 -0.393 0.157", "H 0.024 -1.788 -3.590", "H -1.829 -0.143 -3.908", "H -2.302 -2.379 -2.892", "H 0.075 -1.661 2.202", "H -0.788 -3.355 0.588", "H 1.522 -2.442 0.318", "H 3.050 0.261 1.017", "H 0.201 1.884 -0.182", "H 2.180 0.668 2.235", "H 0.301 1.892 1.795", "H -0.057 0.597 2.577", "H 1.950 0.539 -0.877", "H 3.434 0.935 -1.194"], "the products' complex": ["Si 2.434 0.555 0.887", "Ge 0.421 0.476 -0.430", "Ge 0.616 -1.262 -2.154", "Ge 0.081 2.636 -1.547", "H 0.274 -2.893 1.549", "O -0.981 0.122 0.619", "O -0.386 -0.268 3.127", "O -2.187 -2.124 0.039", "O -2.979 1.793 0.384", "H 3.598 0.867 0.012", "H 2.354 1.611 1.933", "H 2.703 -0.743 1.561", "H 1.862 -1.030 -3.041", "H 0.744 -2.673 -1.534", "H -0.619 -1.274 -3.083", "H -1.264 2.656 -2.310", "H 0.057 3.808 -0.538", "H 1.203 2.926 -2.571", "H 0.944 -3.208 1.724", "H 0.024 -1.144 3.147", "H -0.609 -0.118 2.148", "H -1.478 -2.761 -0.128", "H -1.704 -1.261 0.258", "H -2.195 1.154 0.458", "H -2.914 2.154 -0.511"], "saddle 2": ["Si 1.198 -0.770 -1.604", "Ge -0.469 0.449 -0.416", "Ge -1.913 -0.773 1.126", "Ge 0.172 2.684 0.327", "H 1.131 0.020 1.089", "O -1.685 0.807 -1.863", "O 1.875 -1.726 2.343", "O -0.308 2.458 -3.525", "O 0.543 -3.891 1.600", "H 1.388 -2.113 -1.001", "H 2.489 -0.037 -1.555", "H 0.826 -0.957 -3.035", "H -1.941 -2.280 0.785", "H -1.467 -0.617 2.593", "H -3.360 -0.244 0.996", "H -0.681 3.766 -0.379", "H 1.656 2.962 0.004", "H -0.024 2.843 1.850", "H -2.481 1.257 -1.540", "H 1.646 -1.462 3.247", "H 1.446 -0.723 1.628", "H 0.095 3.103 -2.925", "H -0.847 1.874 -2.929", "H -0.316 -3.572 1.286", "H 1.026 -3.058 1.897"]}, "run_times": ["search by a learned potential (OrbMol-v2) plus a model of solvation (25 atoms): 659 s on 32 vCPUs (AMD EPYC).", "convergence of saddles, with the descents to their ends, by B3LYP-D4 in C-PCM water, in PySCF, 6 runs (25 atoms): 651 to 2,132 s each on 8 vCPUs (AMD EPYC, Intel Xeon).", "relaxation of the lowest candidates by B3LYP-D4 in C-PCM water, in PySCF, 4 runs (15 to 25 atoms): 194 to 657 s each on 8 vCPUs (AMD EPYC).", "vibrations by B3LYP-D4 in C-PCM water, in PySCF, 8 runs (14 to 25 atoms): 206 to 1,231 s each on 16 vCPUs (AMD EPYC, Intel Xeon).", "def2-TZVPD single points in PySCF, in four functionals in SMD water, and in ωB97M-V also in C-PCM and a vacuum, 16 runs (2 to 25 atoms): 5 to 1,026 s each on 4 vCPUs (AMD EPYC, Intel Xeon).", "search by a learned potential (OrbMol-v2) plus a model of solvation, 3 runs (11 to 15 atoms): 20 to 298 s each on 16 vCPUs (AMD EPYC).", "relaxation of the lowest candidates by B3LYP-D4 in C-PCM water, in PySCF, 4 runs (2 to 14 atoms): 12 to 108 s each on 4 vCPUs (AMD EPYC).", "vibrations by B3LYP-D4 in C-PCM water, in PySCF, 3 runs (2 to 11 atoms): 4 to 101 s each on 4 vCPUs (AMD EPYC).", "search by a learned potential (OrbMol-v2) plus a model of solvation, 2 runs (2 to 3 atoms): 10 to 13 s each on 4 vCPUs (AMD EPYC)."]}